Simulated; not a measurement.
{"formula": "Tl2BaSnSe4", "space_group": "I-42m", "property": "Mössbauer parameters", "of": {"nucleus": "119Sn"}, "method": {"name": "r²SCAN+rVV10", "program": "dft", "known_error": "In our tests its isomer shifts missed 27 measured ones by 0.12 mm/s on average, and its splittings were typically a quarter off, and too large for tin(II)."}, "notes": ["The parameters are for atoms at rest. Velocities are for the γ ray of 23.87 keV. The splitting has the sign of eQVzz, for the excited level's tabulated quadrupole moment Q of −132 mb (Stone, IAEA, INDC(NDS)-0833, 2021).", "The isomer shift is against CaSnO₃ or SnO₂, from the density at the nucleus by a straight line that is fitted to the measured shifts of 27 sites. How well it ranks similar crystals hasn't been tested.", "Spin–orbit coupling is left out, which can move the gradients at and beside Tl and Sn. In our tests it moved some heavy elements' by next to nothing, and Bi's in Bi₂Se₃ by over half.", "The remaining notes are on the crystal's structure and ground state.", "Without spin–orbit coupling, a narrow gap in r²SCAN+rVV10 of a compound of Sb, Te, Hg or Tl can be too wide as well as too narrow.", "With spin–orbit coupling a gap in r²SCAN+rVV10 is usually too narrow, so it needn't be nearer the real one than the gap without."], "values": {"sites": {"Sn": {"isomer_shift_mm_per_s": 1.56, "quadrupole_splitting_mm_per_s": -0.03, "Vzz_1e21_V_per_m2": 0.34, "asymmetry": 0, "Vzz_axis": "along c"}}}, "structure": {"cell": {"a": 7.812, "c": 7.887}, "sites": [["Tl", "4c", 0, 0.5, 0], ["Ba", "2a", 0, 0, 0], ["Sn", "2b", 0, 0, 0.5], ["Se", "8i", 0.1891, 0.1891, 0.3116]], "relaxed_in": "r²SCAN+rVV10", "starting_structure": "a calculated one, made by putting other elements into a structure from the Materials Project or the Crystallography Open Database and relaxing it with the learned potential PET-OMat"}, "ground_state": {"method": "r²SCAN+rVV10", "program": "dft", "energy_above_hull_meV_per_atom": 12, "magnetic_order": "none"}, "notes_on_the_results": {"notes": ["By Löwdin's projections, Sn's valence shell holds 1.24 s and 2.05 p electrons, of which the p orbital along the axis of Vzz holds 0.69 electrons, and the two across it 0.68 each on average. These counts move charge from anions to cations, so they compare only between sites with like neighbours, and to about 0.03 electron. In our tests an imbalance of under 0.2 electron followed the gradient poorly. In a few test crystals an s electron was worth about +3.6 mm/s of shift, and a p electron −0.4."]}, "run_times": {"this_property": ["r²SCAN+rVV10 single point with electric field gradients (8 atoms, 192 k-points): 27 s on 4 vCPUs (Intel Xeon).", "r²SCAN+rVV10 single point (8 atoms, 192 k-points): 27 s on 4 vCPUs (AMD EPYC).", "Together these used 3.6 vCPU-minutes."]}}